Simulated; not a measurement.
{"formula": "LiTlOs2O8", "space_group": "C2/m", "property": "plasma frequency and Fermi velocity", "method": {"name": "r²SCAN", "program": "The DFT code and BoltzTraP2 26.3.1", "known_error": "In our tests on 28 metals, its plasma frequencies missed the measured ones by 13% in the median and were mostly too high, most of all in the magnets Fe and FeSn, at 1.7 and 2.6 times the measured."}, "notes": ["BoltzTraP2 interpolated the bands from 771 irreducible k-points. The sums over the Fermi surface are at 300 K, without spin–orbit coupling. The plasma frequency is Drude's, unscreened. All electrons are taken to have one mean free path λ, which isn't calculated. Correlations that make electrons heavier are left out.", "These are the figures of the magnetic order that is given, and can change much with that order.", "The remaining notes are on the crystal's structure and ground state.", "Without a U, r²SCAN can turn an insulating oxide or halide with moments into a metal.", "r²SCAN can give a metal moments that are too large, or that the real one lacks, and can choose the wrong order."], "caution": "Some of these results are doubtful; see the notes after them.", "values": {"plasma_frequency_eV": 0.26, "rms_fermi_velocity_1e5_m_per_s": 1.12, "resistivity_times_mean_free_path_1e-16_ohm_m2": 975, "lowest_plasma_frequency_eV": 0.16, "highest_plasma_frequency_eV": 0.37, "resistivity_times_mean_free_path_along_best_axis_1e-16_ohm_m2": 505, "resistivity_times_mean_free_path_along_worst_axis_1e-16_ohm_m2": null, "spin_polarisation_of_current_percent": 100}, "structure": {"cell": {"a": 8.377, "b": 5.961, "c": 7.909, "beta": 95.55}, "sites": [["Li", "2a", 0, 0, 0], ["Tl", "2c", 0, 0, 0.5], ["Os", "4i", 0.385, 0, 0.2094], ["O", "4i", 0.2441, 0, 0.0347], ["O", "4i", 0.3252, 0, 0.4144], ["O", "8j", 0.0092, 0.2486, 0.8027]], "relaxed_in": "r²SCAN", "starting_structure": "a calculated one from the Alexandria database"}, "ground_state": {"method": "r²SCAN", "program": "dft", "energy_above_hull_meV_per_atom": 47, "magnetic_order": "ferromagnetic", "kind_of_order_is_decided_in_this_method": false}, "notes_on_the_results": {"notes": ["The plasma frequency is 0.37 eV along b, 0.19 at 4° from the normal to the ab plane and 0.16 at 4° from a, with a root mean square of 0.26.", "The resistivity times λ is 505 × 10⁻¹⁶ Ω m² along b, 1700 normal to the ab plane and 1900 along a, with a harmonic mean of 975. A product of over 999 isn't given as a value, since it is only rough, and the k-mesh's noise can make it far too low.", "The mean plasma frequency is 0.26 eV for the majority spin and 0.00 eV for the minority spin, which add in squares. In these sums the two spins have 0.03 and 0.00 states per eV and atom. With one relaxation time, the current's spin polarisation is 100%, in favour of the majority spin.", "A plasma frequency under 0.2 eV may be mostly the k-mesh's noise.", "In this method it has few carriers, whose number rests on a slight overlap of the bands, so these figures are only rough.", "The remaining notes are on the crystal's structure and ground state.", "The magnetic order is undecided, since the lowest states are too close to rank with confidence."]}, "run_times": {"this_property": ["r²SCAN single point with band energies, 5 runs (12 atoms, 480 k-points, spin-polarised): from 35 s (bands at 320 k-points) to 77 s (bands at 299 k-points) on 16 vCPUs (Intel Xeon), summing to 4.6 min.", "BoltzTraP2, band interpolation and Boltzmann transport, 3 runs (12 atoms, 5 bands): from 2 s (113 irreducible k-points) to 5 s (771 irreducible k-points) on 4 vCPUs (Intel Xeon), summing to 10 s.", "Together these used 75 vCPU-minutes."]}}